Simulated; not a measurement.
{"formula": "Sn3Sb2Se", "space_group": "P2_1/c", "property": "Bader charges", "method": {"name": "r²SCAN+rVV10, with Bader's analysis of the density", "program": "our DFT code", "known_error": "In our tests on over 100 crystals, our DFT code's and VASP's mean charges of an element differed by 0.01 e in the median, and by about 0.3 e at most, in perchlorates, where our DFT code's match a calculation with all the electrons."}, "notes": ["Sites are numbered by element in the order of the structure's list, and are given only where an element's atoms differ by 0.05 e or more.", "A Bader charge is not an oxidation state: in a salt it's usually smaller, and in an alloy it also counts how the atoms share the space.", "Our own script averages the atoms' charges, and gives any maximum of the density on a bond between two like atoms of a non-metal or metalloid to those atoms.", "Electrons between the atoms, as in an electride, count as an atom's unless the density has a maximum there.", "The values leave out spin–orbit coupling."], "structure": {"cell": {"a": 6.061, "b": 12.852, "c": 8.619, "beta": 90.16}, "sites": [["Sn", "4e", 0.2287, 0.0823, 0.1197], ["Sn", "4e", 0.247, 0.7434, 0.6159], ["Sn", "4e", 0.2526, 0.0853, 0.621], ["Sb", "4e", 0.2489, 0.5828, 0.8762], ["Sb", "4e", 0.2554, 0.2505, 0.8755], ["Se", "4e", 0.2355, 0.5861, 0.3812]], "relaxed_in": "r²SCAN+rVV10", "starting_structure": "a calculated one from the Alexandria database"}, "values": {"mean_charges_e": {"Sn": 0.54, "Sb": -0.38, "Se": -0.87}, "charges_of_unlike_sites_e": {"Sn1": 0.66, "Sn2": 0.54, "Sn3": 0.43, "Sb1": -0.35, "Sb2": -0.42}, "mean_basin_volumes_Å3": {"Sn": 24.9, "Sb": 31.6, "Se": 29.8}}, "ground_state": {"method": "r²SCAN+rVV10", "program": "our DFT code", "energy_above_hull_meV_per_atom": 35, "magnetic_order": "none"}, "run_times": {"this_property": ["Our DFT code, r²SCAN+rVV10 single point with Bader charges (24 atoms, 144 k-points): 80 s on 16 vCPUs (Intel Xeon)."]}}